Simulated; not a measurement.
{"formula": "Sc5Rh4Sn", "space_group": "P4/mmm", "property": "optical response and colour of a metal", "method": {"name": "r²SCAN", "program": "dft", "known_error": "In our tests on 21 metals, its reflectance near 633 nm missed the measured one by 4 percentage points in the median, but by 19 to 28 in copper, TiN and AuAl₂, and in an earlier test by 38 in VN."}, "notes": ["The spectrum is that of independent particles, without local fields or spin–orbit coupling. The free electrons' damping isn't calculated, but taken as 0.1 eV. The transitions between bands are smeared by 0.1 eV, and their lifetimes, which would smooth peaks and dips, are left out.", "A reflectance is a flat surface's at normal incidence, and the colour is that of its mirror reflection in daylight. They and ε are means over polarisations. The film is free-standing and has that mean ε, and the sunlight is AM1.5G. The sphere is far smaller than the wavelength, and a value for a range is a mean over photon energy. The dip is the lowest clear local minimum from 390 to 750 nm, and its place is only rough.", "The lowest plasmon is taken as the first energy at which ε₁ rises through zero with an ε₂ under 2, or under 5 if that zero is sharp. The strongest peak of energy loss can lie far higher. Over 8 eV ε₁ often grazes zero, so the plasmon can be many eV wide, and another zero could have counted. Its energy hasn't been tested against measurement."], "structure": {"cell": {"a": 3.174, "c": 17.725}, "sites": [["Sc", "1a", 0, 0, 0], ["Sc", "2g", 0, 0, 0.1845], ["Sc", "2g", 0, 0, 0.3703], ["Rh", "2h", 0.5, 0.5, 0.0922], ["Rh", "2h", 0.5, 0.5, 0.2787], ["Sn", "1d", 0.5, 0.5, 0.5]], "relaxed_in": "r²SCAN", "starting_structure": "a calculated one from the Alexandria database"}, "values": {"unscreened_plasma_energy_of_free_electrons_eV": 3.91, "least_unscreened_plasma_energy_over_polarisations_eV": 3.57, "polarisation_of_plasmon_and_onset": "across c", "lowest_plasmon_eV": 11.7, "interband_onset_eV": null, "reflectance_percent": {"450 nm": 38, "550 nm": 48, "633 nm": 55, "650 nm": 56}, "permittivity_at_633_nm": {"ε1": -3.6, "ε2": 15}, "dip_in_reflectance": {"wavelength_nm": 390, "reflectance_percent": 37}, "interband_ε2": {"0.5 eV": 63, "0.75 eV": 63, "1 eV": 44, "1.25 eV": 32, "1.5 eV": 23, "2 eV": 15, "3 eV": 11, "5 eV": 12}, "plasmonic_quality_−ε1/ε2_at_633_nm": 0.24, "colour_CIELAB": {"L*": 75, "a*": 3, "b*": 11, "C*": 11}, "sunlight_absorbed_by_an_opaque_piece_percent": 42, "daylight_through_a_10_nm_film_percent": 34, "width_of_hyperbolic_range_eV": 0.0, "absorption_of_a_small_sphere_in_water_um2_per_um3": {"400 to 700 nm": 18, "700 to 1350 nm": 5.2}, "mean_interband_ε2_from_800_to_2500_nm": 46}, "ground_state": {"method": "r²SCAN", "program": "dft", "energy_above_hull_meV_per_atom": 39, "magnetic_order": "none"}, "notes_on_the_results": {"notes": ["The free electrons' plasma energy is 3.91 eV (4.1 across c and 3.6 along c). The plasmon is given for light polarised across c, where the crystal conducts best. That polarisation's ε₁ first rises through zero at 2.35 eV, but with an ε₂ of 13 that is too damped to count as a plasmon. The lowest zero that is sharp, or has little loss, is the plasmon at 11.70 eV.", "Up to 8 eV, the mean ε₂ of the transitions between bands has local peaks of 72 at 0.6 eV and 21 at 4.3 eV. For light polarised across c, the ε₂ of the transitions between bands is already over 1 at 0.3 eV, the lowest energy that is looked at, so no onset is given. A clear window, in which it stays under 1 just above the plasmon, is looked for only where the plasmon lies under 5 eV.", "Between 0.5 and 5 eV, a small sphere of it in water absorbs with its most prominent peak at 2.59 eV, where its cross-section for each volume is 21 μm² per μm³ and ε is 1.9 + 7.6i for the polarisation that absorbs most. By 5 eV that cross-section has risen further, to 43. The sphere's plasmon needs ε₁ near −3.5 and a small ε₂.", "From 4.19 eV to 4.46 eV, ε₁ is negative for one polarisation and positive for another, and that is the widest of several such stretches. But to count as hyperbolic it has to be larger in size than ε₂ in both, and no such range is 0.05 eV wide. Within that stretch it comes nearest at 4.36 eV, where ε is −3.1 + 19i across c and 4.0 + 24i along c."]}, "run_times": {"this_property": ["r²SCAN single point with independent-particle optics (10 atoms, 392 k-points, 168 bands, k·p interpolation between the k-points): 2.2 min on 4 vCPUs (AMD EPYC)."]}}